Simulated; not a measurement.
{"formula": "Y3BiO3", "space_group": "C2/m", "property": "point defect", "of": {"defect": "Bi vacancy"}, "method": {"name": "r²SCAN supercell at one k-point, searched from several starting structures in PBEsol, corrected for its size, and set against HSE06's band edges", "program": "VASP 6.6.1, with our DFT code for the band edges and the permittivity, and pydefect 0.10.1 for the correction", "known_error": "Seven anion vacancies' levels were 0.6 eV from measured ones on average; formation energies were 0.5 eV off for Schottky and Frenkel pairs, nearly all in halides, and a like calculation of neutral oxygen vacancies was 0.8 eV off."}, "notes": ["Charges from +3 to +1 were calculated, in a supercell of 70 atoms whose images lie 11.7 Å apart. There, at one mean-value k-point, away from Γ, VASP relaxed five defect structures with PBEsol, and then, with r²SCAN, the best at each charge that the defect held. A relaxation stops, often at its first step in the second functional, once it is predicted to gain under 4 meV more in the first or 8 meV in the second, and that gain is counted. One that runs out of steps may have up to 50 meV left. The size correction (after Kumagai and Oba) uses a static permittivity of 21 to 29 by axis.", "O₂ is taken as no richer than at 1000 K and 1 bar, and all else is at 0 K."], "caution": "Some of these results are doubtful; see the notes after them.", "values": {"host_band_gap_eV": 0.71, "stable_charges": null, "transition_levels": [{"charges": "+1/0", "above_valence_band_eV": null, "below_conduction_band_eV": null}], "formation_energy_with_fermi_level_at_valence_band_top_eV": {"+1": 0.1, "0": null}, "formation_energy_with_fermi_level_in_mid_gap_eV": 0.46, "growth_for_these_energies": {"favours_the_defect": "most", "chemical_potentials_from_elements_at_0_K_eV": {"Bi": -2.17}, "in_equilibrium_with": ["the phases into which the crystal would decompose, in its place", "solid YBi from the Materials Project", "solid Y₅Bi₃ from the Materials Project"]}, "opposite_growth": {"chemical_potentials_from_elements_at_0_K_eV": {"Bi": -0.93}, "in_equilibrium_with": ["the phases into which the crystal would decompose, in its place", "solid YBi from the Materials Project", "solid Y₂O₃ from the Materials Project", "solid Y₂BiO₂ from the Materials Project"], "adds_to_formation_energy_eV": 1.25}}, "structure": {"cell": {"a": 13.114, "b": 3.897, "c": 11.737, "beta": 118.43}, "sites": [["Y", "4i", 0.1221, 0, 0.4403], ["Y", "4i", 0.1291, 0, 0.9038], ["Y", "4i", 0.3459, 0, 0.795], ["Bi", "4i", 0.3815, 0, 0.3197], ["O", "4i", 0.0623, 0, 0.1911], ["O", "4i", 0.3108, 0, 0.5922], ["O", "4i", 0.3374, 0, 0.9857]], "relaxed_in": "r²SCAN", "starting_structure": "a guess, made by putting other elements into another crystal's structure, and relaxing or resizing it with learned potentials"}, "ground_state": {"method": "r²SCAN", "program": "our DFT code", "energy_above_hull_meV_per_atom": 36, "magnetic_order": "none"}, "notes_on_the_results": {"notes": ["Aligned by the mean electrostatic potential, HSE06's valence-band top lies 0.10 eV below r²SCAN's, and its conduction-band bottom 0.16 eV above r²SCAN's, whose gap is 0.45 eV with the supercell's settings. These values leave out spin–orbit coupling, which hardly changes the ground state's gap. Unless it is said below, a deep level stays put while those edges move, so its depth changes by that edge's shift.", "The level (+1/0) isn't settled: at a charge of 0, not every starting structure settled in the search for a distortion that traps its electron. It isn't known whether the defect can turn negative.", "At a charge of +1, its 8 nearest Y (at first 3.22 to 3.44 Å away) move by under 0.05 Å on average, its 10 nearest O (at first 3.66 to 3.89 Å away) move about 0.05 Å inwards, and its 3 nearest Bi (at first 3.89 Å away) move about 0.15 Å inwards.", "These energies put the crystal 36 meV per atom above its competing phases of other formulas, so it is taken as level with them, which narrows the chemical potentials' range or fixes them.", "These further numbers aren't settled. With a calculated band mass of 1.2 free-electron masses, a hydrogen-like model would bind the electron at a charge of 0 by roughly 0.025 eV.", "A separate search, for the crystal's doping limits, found this defect lower, with a formation energy at the valence-band top of 1.66 eV at a charge of −3. So which charges are stable isn't settled, nor is any level or energy that this undercuts. With the Fermi level at the conduction-band bottom, O on Bi's site and a distant vacancy of O together cost 0.6 eV less, so there this vacancy may turn into such a pair.", "These numbers aren't settled, and are only for information. The charges that came out stable are +1 and 0. With the Fermi level at the valence-band top, the formation energy came out at 0.79 eV or less at a charge of 0. A bound isn't a run's energy, but that of the next charge with a weakly bound carrier added.", "The remaining notes are on the crystal's structure and ground state.", "In r²SCAN, a gap as narrow as this crystal's is often half the real one, or less."]}, "run_times": {"this_property": ["Our DFT code, r²SCAN single point (14 atoms, 36 k-points): 9 s on 4 vCPUs (AMD EPYC).", "Our DFT code, HSE06 single point with band energies, 2 runs (14 atoms, 81 k-points): 3.1 min (bands at 3 k-points) and 4.1 min (bands at 1 k-point) on 16 vCPUs (AMD EPYC).", "Our DFT code, r²SCAN single point with band energies (14 atoms, 100 k-points, bands at 4 k-points): 19 s on 4 vCPUs (AMD EPYC).", "Our DFT code, r²SCAN DFPT Γ-point phonons, permittivity and Born charges with their ground state (14 atoms, 108 k-points, 192-point k-mesh for the density and further k-points of its own for the field's response): 4.4 min on 16 vCPUs (AMD EPYC).", "pydefect, finite-size charge corrections, 6 runs: 2 s each on 4 vCPUs (AMD EPYC), summing to 12 s.", "Its runs, timed or not, include those on the perfect crystal, and any on an element, but not those behind its hull of competing phases."]}}